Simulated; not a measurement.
{"material": "amorphous Sb₁₆Ge₈Si₅Se₇₁", "family": "chalcogenide glasses", "design": {"Ge": 8, "As": 0, "Sb": 16, "Si": 5, "Ga": 0, "chalcogens": {"Se": 100}}, "nominal_atomic_percent": {"Sb": 16, "Ge": 8, "Si": 5, "Se": 71.0}, "method": "Two learned potentials were used, both NEPs fitted to r²SCAN-D3. The second is the first, fitted further with 1,739 structures of Sb with S, Se or Te. The first cooled 16 melts of about 400 atoms from 1400 K at 0.5 K/ps in LAMMPS. The second cooled 16 melts of about 400 atoms from 1400 K at 0.5 K/ps in LAMMPS. The melts were cooled under 0.1 GPa, which was then released. The density and the number density are the first potential's, at 300 K, over the 16 of its glasses that stayed amorphous. The neighbours are the second's, at 300 K, over the 16 of its own that stayed amorphous, and its density is given apart, as that hasn't been compared with measurements. The mean coordination counts an atom's neighbours, which lie within 1.18 times the sum of the covalent radii. The neighbours are counted in the same way. The rest are means over small cells of about 79 atoms, which the second potential quenched faster, at its own density. r²SCAN-D3 in the DFT code relaxed the atoms without spin, with the volume held, and HSE06 was run on the result. A gap lies between a cell's highest filled and lowest empty levels at Γ. The gap without tail states leaves about four orbitals per hundred atoms out of each band. The formation energy is from the elements' crystals, with no correction. The quench is many orders of magnitude faster than any real melt's, and the glass has no hydrogen or pores, so a deposited film may be denser or lighter. This composition may crystallise or unmix when it is really melted. The potentials' structures are approximate, which can leave the gaps a little too narrow, and the second's haven't been compared with measurements.", "check_against_measurements": {"summary": "This method's density was compared with 44 bulk chalcogenide glasses. It was 5% low on average and 12% low at worst, and a change between any two was off by 4.4% (root mean square). Between like glasses of one series it did no better than keeping the volume of an atom constant. The error follows the composition, for a reason that is unchecked. Ge–As–Se glasses with at most 25% Ge and at least 60% Se were 6 to 10% too light and GeS₂ 12%, while selenides with 33 to 40% Ge were within 2%, glasses with Ga within about 3%, and tellurides 0 to 5% too light. The number density is the same quantity over the known mean mass, so it has the same errors. No deposited film was compared, and nor was any gap, formation energy or coordination number.", "properties": {"density": {"bar": "met", "least_change_taken_as_resolved": "13%"}, "number density": {"bar": "met", "least_change_taken_as_resolved": "13%"}}}, "density_g_per_cm3": {"mean": 4.424, "standard_error": 0.01}, "atoms_per_nm3": {"mean": 32.19, "standard_error": 0.07}, "mean_coordination": {"mean": 2.446, "standard_error": 0.003}, "formation_energy_ev_per_atom": {"mean": -0.17, "standard_error": 0.002}, "r2scan_gap_ev": null, "r2scan_gap_without_tail_states_ev": {"mean": 1.76, "standard_error": 0.038}, "hse06_gap_ev": null, "hse06_gap_without_tail_states_ev": {"mean": 2.3, "standard_error": 0.041}, "each_glass_density_g_per_cm3": [4.436, 4.447, 4.445, 4.349, 4.487, 4.422, 4.441, 4.38, 4.499, 4.405, 4.375, 4.43, 4.428, 4.412, 4.427, 4.399], "neighbours": {"Ge": {"Si": {"number": 0.002, "distance_angstrom": 2.515}, "Se": {"number": 3.998, "distance_angstrom": 2.387}}, "Sb": {"Se": {"number": 3.084, "distance_angstrom": 2.647}}, "Si": {"Ge": {"number": 0.003, "distance_angstrom": 2.515}, "Se": {"number": 3.997, "distance_angstrom": 2.29}}, "Se": {"Ge": {"number": 0.45, "distance_angstrom": 2.387}, "Sb": {"number": 0.695, "distance_angstrom": 2.647}, "Si": {"number": 0.281, "distance_angstrom": 2.29}, "Se": {"number": 0.59, "distance_angstrom": 2.364}}}, "small_cells": {"asked": 6, "relaxed": 6, "with_hse06": 6, "whose_relaxation_ended_early": 0, "with_crystalline_order": 0}, "second_potentials_density_g_per_cm3": {"mean": 4.328, "standard_error": 0.012}, "notes_on_the_results": {"why_null": "Values of r2scan_gap_ev and hse06_gap_ev that aren't known to be sound are left out."}, "run_times": ["the first learned potential's quench at 0.5 K/ps in LAMMPS, 4 melts to a run, 4 runs (400 atoms): 5,887 to 6,100 s each on 4 vCPUs (AMD EPYC).", "the second learned potential's quench at 0.5 K/ps in LAMMPS, 16 melts to a run: 5,983 s on 16 vCPUs (AMD EPYC).", "the second learned potential's quench of small cells in LAMMPS, 6 cells to a run: 122 s on 8 vCPUs (AMD EPYC).", "r²SCAN-D3 relaxation of the atoms in the DFT code, 6 cells to a run: 990 s on 16 vCPUs (Intel Xeon).", "HSE06 single point, 6 cells to a run: 171 s on 16 vCPUs (AMD EPYC).", "r²SCAN-D3 single point, 6 cells to a run: 71 s on 16 vCPUs (AMD EPYC)."]}